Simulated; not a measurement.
{"formula": "LiSrAlF6", "space_group": "P-31c", "property": "the elastic constants, and the bulk, shear and Young's moduli", "method": {"name": "small strains, starting from the crystal as relaxed in PBEsol", "program": "our DFT code", "run_in": "PBEsol", "as_run": ["Our DFT code strained the relaxed crystal, in PBEsol."], "in_general": "The cell is strained slightly along each independent direction, its atoms are relaxed, and the elastic constants are read from the stresses, in the ground state's own method and magnetic order. The moduli are Hill's means for a dense polycrystal at 0 K. They say how a perfect crystal gives at first, and nothing of when it yields or breaks. Our DFT code, VASP or ABINIT gives the forces and stresses, and our own scripts fit the constants to them. Outside our DFT code they also relax the atoms, and they correct VASP's stress for its cutoff."}, "notes": ["Our DFT code strained the relaxed crystal, in PBEsol."], "values": {"bulk_modulus_in_GPa": 63, "shear_modulus_in_GPa": 31, "Young's_modulus_in_GPa": 80}, "structure": {"cell": {"a": 5.079, "c": 10.239}, "sites": [["Li", "2c", "1/3", "2/3", 0.25], ["Sr", "2b", 0, 0, 0], ["Al", "2d", "2/3", "1/3", 0.25], ["F", "12i", 0.0295, 0.3849, 0.6483]], "relaxed_in": "PBEsol", "starting_structure": "a calculated one from the Materials Project"}, "notes_on_the_results": {"notes": ["Elastic constants in GPa (atoms relaxed under strains of about 1%, x along a and y in the plane of a and b): C₁₁ = 101, C₁₂ = 38.4, C₁₃ = 46.5, C₃₃ = 101, C₄₄ = 43.8, C₁₅ = 18.8.", "A polycrystal, by Hill's mean: bulk modulus 62.7 GPa, shear modulus 30.9 GPa, Young's modulus 79.5 GPa, Poisson's ratio 0.29."]}, "run_times": {"this_calculation": ["Our DFT code, PBEsol relaxation in a fixed cell for the elastic constants, 4 runs (18 atoms, 108 k-points): from 8 s to 11 s (both of those: 4 steps) on 16 vCPUs (Intel Xeon), summing to 37 s.", "Our DFT code, PBEsol relaxation in a fixed cell for the elastic constants (18 atoms, 108 k-points, 2 steps): 14 s on 4 vCPUs (Intel Xeon).", "Together these used 11 vCPU-minutes."]}}